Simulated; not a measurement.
{"series": "Crystals in P6/mmm with 2 B, 1 La and 3 X in the primitive cell: Hall coefficients", "what_changes": "the element X, and at times its site or the structure's type", "about": "These values are gathered from the members' own records, and the series may have further members that aren't given here. A pair of members is compared in the methods that have both. The methods disagree on it if two put it in opposite orders, each by more than any stated margin, and it's otherwise too close to tell if one is within that margin. Signs are counted likewise. A percentage is null where the mean size is within the margin. Agreement between methods doesn't show that they're right.", "quantities": [{"quantity": "the mean weak-field Hall coefficient at 295 K, for equal mean free paths, in 1e-10 m³/C", "methods_and_checks": ["Plane-wave PAW DFT, on perfect crystals at zero pressure, some of which may really be disordered, or stable only at another pressure or temperature. The main method is r²SCAN. Every method takes the main one's 0 K lattice. The transport is semiclassical, and the scattering isn't calculated: all states are assumed to have equal paths. The mean is a third of the Hall tensor's trace, and is negative for electrons. Our Hall coefficients missed their lab check, which was fixed beforehand for equal paths. In 15 nonmagnetic compounds at room temperature, two of them silicides and none an aluminide, the main method's differed from the measured ones by a median 59%, with one sign wrong, and 5 of 14 elements' signs were wrong too. For equal times the compounds' differed by 57%, with no sign wrong. With the phonons' own scattering they differed by 39%, with no sign wrong, in the 14 that gave a value. Most of the measurements are of films or were read off figures, and three doubtful ones were left out. Other studies of three of our worst misses, which we looked for only afterwards, differ from those used by up to tenfold and lie nearer to ours, so these figures may overstate our errors up to twofold."], "members": [{"member": "LaRu3B2 (P6/mmm)", "note": "In HSE06 the program warned of a possible lower state, with a gap or unpaired spins, though true metals can get that warning too. None was searched for. In r²SCAN its bands' parts of the mean Hall coefficient for equal paths nearly cancel, so unequal scattering could change even its sign.", "r²SCAN": 0.767, "PBEsol": 0.902, "LAK": 0.712, "HSE06": 0.923, "r²SCAN with spin–orbit coupling": 0.758}, {"member": "LaRh3B2 (P6/mmm)", "note": "In r²SCAN its ρλ differs 4.1-fold between directions, so a polycrystal's Hall coefficient can lie far from this mean.", "r²SCAN": 3.71, "PBEsol": 3.58, "LAK": 3.8, "HSE06": 4.54, "r²SCAN with spin–orbit coupling": 3.71}, {"member": "LaIr3B2 (P6/mmm)", "note": "In r²SCAN its ρλ differs 2.1-fold between directions, so a polycrystal's Hall coefficient can lie far from this mean.", "r²SCAN": 3.16, "PBEsol": 2.77, "LAK": 2.6, "HSE06": 2.23, "r²SCAN with spin–orbit coupling": 3.67}], "agreement": {"margin": 0.05, "all methods": {"on_each_member's_sign": {"agree": 3, "disagree": 0}, "on_each_pair's_order": {"agree": 2, "disagree": 0, "too_close_to_tell": 1}}, "PBEsol against r²SCAN": {"on_each_member's_sign": {"agree": 3, "disagree": 0}, "on_each_pair's_order": {"agree": 3, "disagree": 0}, "mean_difference": -0.128, "mean_absolute_difference_as_percent_of_the_mean_size": 8.6, "mean_absolute_difference_in_changes_between_members_as_percent_of_their_mean_size": 17.8}, "LAK against r²SCAN": {"on_each_member's_sign": {"agree": 3, "disagree": 0}, "on_each_pair's_order": {"agree": 3, "disagree": 0}, "mean_difference": -0.175, "mean_absolute_difference_as_percent_of_the_mean_size": 9.2, "mean_absolute_difference_in_changes_between_members_as_percent_of_their_mean_size": 22.1}, "HSE06 against r²SCAN": {"on_each_member's_sign": {"agree": 3, "disagree": 0}, "on_each_pair's_order": {"agree": 3, "disagree": 0}, "mean_difference": 0.0187, "mean_absolute_difference_as_percent_of_the_mean_size": 25.1, "mean_absolute_difference_in_changes_between_members_as_percent_of_their_mean_size": 59.8}, "r²SCAN with spin–orbit coupling against r²SCAN": {"on_each_member's_sign": {"agree": 3, "disagree": 0}, "on_each_pair's_order": {"agree": 2, "disagree": 0, "too_close_to_tell": 1}, "mean_difference": 0.167, "mean_absolute_difference_as_percent_of_the_mean_size": 6.8, "mean_absolute_difference_in_changes_between_members_as_percent_of_their_mean_size": 17.6}}}, {"quantity": "the mean weak-field Hall coefficient at 295 K, for equal relaxation times, in 1e-10 m³/C", "methods_and_checks": ["Plane-wave PAW DFT, on perfect crystals at zero pressure, some of which may really be disordered, or stable only at another pressure or temperature. The main method is r²SCAN. Every method takes the main one's 0 K lattice. The transport is semiclassical, and the scattering isn't calculated: all states are assumed to have equal times. The mean is a third of the Hall tensor's trace, and is negative for electrons. Our Hall coefficients missed their lab check, which was fixed beforehand for equal paths. In 15 nonmagnetic compounds at room temperature, two of them silicides and none an aluminide, the main method's differed from the measured ones by a median 59%, with one sign wrong, and 5 of 14 elements' signs were wrong too. For equal times the compounds' differed by 57%, with no sign wrong. With the phonons' own scattering they differed by 39%, with no sign wrong, in the 14 that gave a value. Most of the measurements are of films or were read off figures, and three doubtful ones were left out. Other studies of three of our worst misses, which we looked for only afterwards, differ from those used by up to tenfold and lie nearer to ours, so these figures may overstate our errors up to twofold."], "members": [{"member": "LaRu3B2 (P6/mmm)", "note": "In HSE06 the program warned of a possible lower state, with a gap or unpaired spins, though true metals can get that warning too. None was searched for. In r²SCAN its bands' parts of the mean Hall coefficient for equal paths nearly cancel, so unequal scattering could change even its sign.", "r²SCAN": 0.997, "PBEsol": 1.15, "LAK": 0.923, "HSE06": 0.588, "r²SCAN with spin–orbit coupling": 0.885}, {"member": "LaRh3B2 (P6/mmm)", "note": "In r²SCAN its ρλ differs 4.1-fold between directions, so a polycrystal's Hall coefficient can lie far from this mean.", "r²SCAN": 4.45, "PBEsol": 4.33, "LAK": 4.87, "HSE06": 5.71, "r²SCAN with spin–orbit coupling": 4.48}, {"member": "LaIr3B2 (P6/mmm)", "note": "In r²SCAN its ρλ differs 2.1-fold between directions, so a polycrystal's Hall coefficient can lie far from this mean.", "r²SCAN": 4.74, "PBEsol": 4.37, "LAK": 4.89, "HSE06": 6.07, "r²SCAN with spin–orbit coupling": 6.69}], "agreement": {"margin": 0.05, "all methods": {"on_each_member's_sign": {"agree": 3, "disagree": 0}, "on_each_pair's_order": {"agree": 2, "disagree": 0, "too_close_to_tell": 1}}, "PBEsol against r²SCAN": {"on_each_member's_sign": {"agree": 3, "disagree": 0}, "on_each_pair's_order": {"agree": 2, "disagree": 0, "too_close_to_tell": 1}, "mean_difference": -0.112, "mean_absolute_difference_as_percent_of_the_mean_size": 6.3, "mean_absolute_difference_in_changes_between_members_as_percent_of_their_mean_size": 14.0}, "LAK against r²SCAN": {"on_each_member's_sign": {"agree": 3, "disagree": 0}, "on_each_pair's_order": {"agree": 2, "disagree": 0, "too_close_to_tell": 1}, "mean_difference": 0.165, "mean_absolute_difference_as_percent_of_the_mean_size": 6.3, "mean_absolute_difference_in_changes_between_members_as_percent_of_their_mean_size": 13.2}, "HSE06 against r²SCAN": {"on_each_member's_sign": {"agree": 3, "disagree": 0}, "on_each_pair's_order": {"agree": 3, "disagree": 0}, "mean_difference": 0.727, "mean_absolute_difference_as_percent_of_the_mean_size": 29.4, "mean_absolute_difference_in_changes_between_members_as_percent_of_their_mean_size": 46.5}, "r²SCAN with spin–orbit coupling against r²SCAN": {"on_each_member's_sign": {"agree": 3, "disagree": 0}, "on_each_pair's_order": {"agree": 3, "disagree": 0}, "mean_difference": 0.623, "mean_absolute_difference_as_percent_of_the_mean_size": 20.5, "mean_absolute_difference_in_changes_between_members_as_percent_of_their_mean_size": 55.1}}}, {"quantity": "the transverse magnetoresistance at 295 K, in 10 T and for a path of 10 nm, in %", "methods_and_checks": ["Plane-wave PAW DFT, on perfect crystals at zero pressure, some of which may really be disordered, or stable only at another pressure or temperature. The main method is r²SCAN. Every method takes the main one's 0 K lattice. The transport is semiclassical, and the scattering isn't calculated: all states are assumed to have equal paths. It's a mean over three axes at right angles, and has no lab check."], "members": [{"member": "LaRu3B2 (P6/mmm)", "note": "In HSE06 the program warned of a possible lower state, with a gap or unpaired spins, though true metals can get that warning too. None was searched for.", "r²SCAN": 1.6, "PBEsol": 1.7, "LAK": 1.5, "HSE06": 1.1, "r²SCAN with spin–orbit coupling": 1.4}, {"member": "LaRh3B2 (P6/mmm)", "r²SCAN": 0.84, "PBEsol": 0.87, "LAK": 0.81, "HSE06": 0.77, "r²SCAN with spin–orbit coupling": 0.81}, {"member": "LaIr3B2 (P6/mmm)", "r²SCAN": 1.4, "PBEsol": 1.4, "LAK": 1.4, "HSE06": 1.4, "r²SCAN with spin–orbit coupling": 1.3}], "agreement": {"margin": 0.01, "all methods": {"on_each_member's_sign": {"agree": 3, "disagree": 0}, "on_each_pair's_order": {"agree": 2, "disagree": 1}}, "PBEsol against r²SCAN": {"on_each_member's_sign": {"agree": 3, "disagree": 0}, "on_each_pair's_order": {"agree": 3, "disagree": 0}, "mean_difference": 0.0433, "mean_absolute_difference_as_percent_of_the_mean_size": 3.4, "mean_absolute_difference_in_changes_between_members_as_percent_of_their_mean_size": 13.2}, "LAK against r²SCAN": {"on_each_member's_sign": {"agree": 3, "disagree": 0}, "on_each_pair's_order": {"agree": 3, "disagree": 0}, "mean_difference": -0.0433, "mean_absolute_difference_as_percent_of_the_mean_size": 3.4, "mean_absolute_difference_in_changes_between_members_as_percent_of_their_mean_size": 13.2}, "HSE06 against r²SCAN": {"on_each_member's_sign": {"agree": 3, "disagree": 0}, "on_each_pair's_order": {"agree": 2, "disagree": 1}, "mean_difference": -0.19, "mean_absolute_difference_as_percent_of_the_mean_size": 14.8, "mean_absolute_difference_in_changes_between_members_as_percent_of_their_mean_size": 65.8}, "r²SCAN with spin–orbit coupling against r²SCAN": {"on_each_member's_sign": {"agree": 3, "disagree": 0}, "on_each_pair's_order": {"agree": 3, "disagree": 0}, "mean_difference": -0.11, "mean_absolute_difference_as_percent_of_the_mean_size": 8.6, "mean_absolute_difference_in_changes_between_members_as_percent_of_their_mean_size": 22.4}}}]}